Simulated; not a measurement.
{"formula": "Ag3O", "space_group": "P-31m", "property": "phonon spectrum", "method": {"name": "harmonic phonons by finite displacements in r²SCAN", "program": "The DFT code for the forces and phonopy 4.13 for the interpolation, with our own scripts for the force constants and sums", "known_error": "In our tests on crystals that r²SCAN makes metals without moments, the entropy at 298 K was typically 2% from the measured one and at worst 13% too low (13 crystals), the highest optical frequency at Γ, without any longitudinal shift, typically 4% and at worst 14% (14), and the zone's boundary wasn't tested."}, "notes": ["The force constants are from frozen waves at 6 distinct wavevectors, on a superlattice that is at least 10 Å across.", "The electrons are smeared by 0.15 eV, which weakens any anomaly that comes from the Fermi surface.", "The sums over the modes are given whether or not the crystal survives to each temperature, and leave out anharmonicity, thermal expansion and the electrons' part.", "The k-points can move a metal's low modes far: in our tests a denser mesh raised one by half in one metal, and made a large imaginary one real in another.", "An instability that the Fermi surface causes between the calculated wavevectors could be missed, as could a weak one to a uniform strain.", "The Debye temperature is that of a Debye spectrum with the same mean frequency, and can lie far from the usual one, which rests on the sound waves.", "The dispersion's lines are in the reciprocal axes of the conventional cell, and run from Γ up to the wave that doubles the primitive cell. A point with * is interpolated, which is least sure for the lowest branches, and can make a real mode imaginary.", "The remaining notes are on the crystal's structure and ground state.", "r²SCAN puts Cu's and Ag's filled d levels too high, so such a compound's gap is typically 0.6 to 1.1 eV too narrow, and can close."], "caution": "Some of these results are doubtful; see the notes after them.", "values": {"has_imaginary_modes": false, "highest_frequency_cm-1": 392, "optical_frequencies_at_gamma_cm-1": [61, 70, 70, 76, 76, 101, 101, 107, 115, 138, 138, 149, 167, 167, 208, 286, 286, 291, 344, 350, 350], "frequencies_at_zone_boundary_cm-1": {"M": [42, 50, 57, 68, 79, 85, 86, 88, 102, 106, 114, 116, 127, 131, 139, 141, 176, 177, 263, 292, 296, 334, 361, 362], "L": [49, 53, 58, 58, 62, 74, 77, 84, 100, 104, 106, 107, 126, 130, 143, 168, 182, 187, 253, 302, 302, 330, 352, 364], "A": [52, 52, 67, 67, 90, 90, 90, 99, 99, 104, 111, 117, 122, 122, 149, 155, 155, 158, 287, 287, 288, 350, 350, 392]}, "dispersion_cm-1": {"(ζ, 0, 0)": {"ζ = 0": [0, 0, 0, 61, 70, 70, 76, 76, 101, 101, 107, 115, 138, 138, 149, 167, 167, 208, 285, 285, 291, 344, 350, 350], "ζ = 1/8*": [13, 22, 35, 61, 68, 69, 78, 80, 95, 101, 112, 114, 137, 137, 150, 163, 167, 204, 281, 289, 291, 342, 350, 352], "ζ = 1/4*": [26, 42, 58, 62, 68, 72, 81, 87, 90, 100, 111, 118, 134, 135, 149, 153, 168, 195, 272, 291, 295, 340, 353, 357], "ζ = 3/8*": [37, 50, 59, 67, 71, 83, 83, 89, 101, 103, 108, 117, 130, 133, 143, 144, 170, 185, 265, 291, 296, 336, 359, 360], "ζ = 1/2": [42, 50, 57, 68, 79, 85, 86, 88, 102, 106, 114, 116, 127, 131, 139, 141, 176, 177, 263, 292, 296, 334, 361, 362]}, "(ζ, ζ, 0)": {"ζ = 0": [0, 0, 0, 61, 70, 70, 76, 76, 101, 101, 107, 115, 138, 138, 149, 167, 167, 208, 285, 285, 291, 344, 350, 350], "ζ = 1/6*": [37, 42, 59, 63, 70, 74, 85, 85, 93, 100, 110, 119, 131, 134, 147, 156, 166, 192, 268, 292, 298, 338, 348, 363], "ζ = 1/4*": [52, 52, 58, 71, 71, 74, 91, 92, 101, 103, 107, 114, 123, 135, 141, 158, 165, 180, 259, 298, 306, 329, 339, 375], "ζ = 1/3*": [55, 55, 63, 72, 72, 79, 93, 93, 102, 102, 102, 105, 135, 135, 136, 166, 166, 168, 256, 308, 308, 327, 327, 380], "ζ = 1/2": [42, 50, 57, 68, 79, 85, 86, 88, 102, 106, 114, 116, 127, 131, 139, 141, 176, 177, 263, 292, 296, 334, 361, 362]}, "(0, 0, ζ)": {"ζ = 0": [0, 0, 0, 61, 70, 70, 76, 76, 101, 101, 107, 115, 138, 138, 149, 167, 167, 208, 285, 285, 291, 344, 350, 350], "ζ = 1/8*": [19, 19, 35, 66, 69, 69, 77, 77, 103, 103, 109, 115, 135, 135, 146, 166, 166, 203, 286, 286, 291, 350, 350, 354], "ζ = 1/4": [36, 36, 65, 67, 67, 77, 79, 79, 106, 106, 113, 117, 127, 127, 139, 162, 162, 192, 286, 286, 290, 350, 350, 374], "ζ = 3/8*": [48, 48, 67, 67, 84, 84, 84, 92, 105, 105, 112, 122, 122, 127, 131, 158, 158, 175, 287, 287, 289, 350, 350, 388], "ζ = 1/2": [52, 52, 67, 67, 90, 90, 90, 99, 99, 104, 111, 117, 122, 122, 149, 155, 155, 158, 287, 287, 288, 350, 350, 392]}}, "density_of_states": {"bin_width_cm-1": 20, "percent_of_modes": [0, 1, 10, 14, 12, 13, 9, 6, 7, 4, 0, 0, 1, 3, 7, 2, 3, 6, 4, 0]}, "mean_frequency_cm-1": 158, "mean_frequency_by_element_cm-1": {"Ag": 110, "O": 300}, "debye_temperature_of_the_mean_frequency_K": 303, "widest_gap_cm-1": 45, "branch_groups": [{"branches": 18, "range_cm-1": [0, 208], "kinetic_energy_percent": {"Ag": 97}}, {"branches": 3, "range_cm-1": [253, 310], "kinetic_energy_percent": {"O": 90, "Ag": 10}}, {"branches": 3, "range_cm-1": [322, 392], "kinetic_energy_percent": {"O": 92}}], "zero_point_energy_meV_per_atom": 29.3, "vibrational_free_energy_meV_per_atom": {"50 K": 28, "100 K": 23, "200 K": 0, "298 K": -34, "600 K": -181, "1000 K": -435}, "vibrational_entropy_J_per_K_mol_atoms": {"50 K": 5.7, "100 K": 15.0, "200 K": 28.5, "298 K": 37.6, "600 K": 54.4, "1000 K": 67.0}, "isochoric_heat_capacity_J_per_K_mol_atoms": {"50 K": 9.8, "100 K": 16.8, "200 K": 21.8, "298 K": 23.4, "600 K": 24.5, "1000 K": 24.8}, "isochoric_specific_heat_at_298_K_J_per_g_K": 0.276, "mean_on_site_force_constant_N_per_m": {"Ag": 96, "O": 90}, "rms_displacement_along_one_axis_at_298_K_Å": {"Ag": 0.105, "O": 0.108}, "rms_displacement_along_one_axis_at_0_K_Å": {"Ag": 0.042, "O": 0.064}, "rms_displacement_by_axis_at_298_K_Å": {"Ag": {"c": 0.101, "perpendicular to c": 0.106}, "O": {"c": 0.114, "perpendicular to c": 0.105}}}, "structure": {"cell": {"a": 5.322, "c": 4.972}, "sites": [["Ag", "6k", 0.3112, 0, 0.2795], ["O", "2c", "1/3", "2/3", 0]], "relaxed_in": "r²SCAN", "starting_structure": "a measured one from the Crystallography Open Database"}, "ground_state": {"method": "r²SCAN", "program": "dft", "energy_above_hull_meV_per_atom": 0, "magnetic_order": "none"}, "notes_on_the_results": {"notes": ["The zone's boundary is listed only where a wave doubles the cell. The softest mode there has 95% of its kinetic energy on Ag. Ag moves furthest.", "It's calculated as a metal, without LO–TO splitting, so if the real crystal has a gap, the top of each band of modes may be too low."]}, "run_times": {"this_property": ["r²SCAN single point, 34 runs: from 20 s (8 atoms, 864 k-points) to 4.0 min (32 atoms, 216 k-points) on 16 vCPUs, summing to 48 min.", "phonopy, phonon spectrum and thermal properties from given force constants (8 atoms): 2 s on 4 vCPUs (AMD EPYC).", "phonopy, phonon density of states from given force constants (8 atoms): 1 s on 4 vCPUs (AMD EPYC).", "phonopy, phonon dispersion from given force constants (8 atoms): 1 s on 4 vCPUs (AMD EPYC).", "Together these used 13 vCPU-hours."]}}